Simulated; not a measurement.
{"material": "amorphous SiO₂/largely crystalline HfO₂ with an oxide layer of 75% Pb and 25% Cs", "family": "dipole layers between amorphous silica and largely crystalline hafnia", "design": {"dopant": "Cs", "codopant": "Pb", "share": 75}, "added_cations_1e14_per_cm2": {"Cs": 1.81, "Pb": 5.44}, "method": "Learned potentials made this structure. NEP89 quenched the two films, and PET-MAD relaxed them, and then, with every mass set to 25 u, melted the middle of the stack at 5000 K, held it at 3200 K for 4.5 ps, cooled it to 1400 K in 9 ps and then to 100 K, and relaxed it. r²SCAN at 500 eV (PAW, Γ point, dipole correction) then relaxed it for up to 12 steps, towards 0.12 eV/Å. Atoms tagged 0 stayed where the potentials put them, and those tagged 2 moved as one body. The undoped stacks' and crystalline oxides' values were calculated beforehand in the DFT code, with the same PAW files. A threshold shift is the vacuum step of a blank, which is the same stack with a layer of HfO₂, less this stack's.", "check_against_measurements": "This method missed its check: for six elements, differences between mean shifts were 0.32 V off, where 0.25 was allowed and predicting no change gives 0.44. That supports a large change's direction, and not its size. The other quantities are unchecked. No measured shift was compared for Cs. No measured shift was compared for Pb.", "limits": "There is no silicon channel, gate metal or fixed charge, and the layer was put at the interface by hand. The potentials have no explicit long-range electrostatics. PET-MAD's energies favour large dipoles more than r²SCAN's do, so it probably exaggerates differences between layers. The slab's free faces can set its gap. The melt's height is fixed by an assumed volume for each oxide, which the added thickness mostly repeats.", "note": "This is one small glass. Its step scatters from glass to glass by 0.6 to 1.2 V, depending on the layer, so only the mean of many is a prediction. A state's shares are as the DFT code divides it among the atoms, and another division would give other shares.", "zero_of_the_shifts": "The blank only adds HfO₂ to HfO₂, which should shift nothing, yet its vacuum step lies 0.26 ± 0.05 V from that of the stack with no layer, for an unknown cause. So the zero of these shifts is unsure by about that much, and those from the blank were mostly more negative than the measured ones.", "threshold_shift_of_all_cells_V": {"mean": -1.32, "standard_error": 0.08, "cells": 127, "mean_from_the_stack_with_no_layer": -1.052}, "r2SCAN": {"vacuum_step_hafnia_less_silica_eV": 0.396, "slab_gap_eV": 3.195, "highest_filled_state_shares": {"O": 0.72, "Si": 0.0, "Hf": 0.04, "Cs": 0.0, "Pb": 0.24}, "lowest_empty_state_shares": {"O": 0.38, "Si": 0.01, "Hf": 0.03, "Cs": 0.01, "Pb": 0.57}, "threshold_shift_V": -2.187, "largest_force_left_eV_per_angstrom": 0.114, "dopants": {"Cs": {"effective_coordination_number": 4.02, "oxygen_bond_angstrom": 3.129, "share_of_its_oxygens_on_Si": 0.5, "share_of_its_oxygens_on_Hf": 0.5}, "Pb": {"effective_coordination_number": 3.51, "oxygen_bond_angstrom": 2.302, "share_of_its_oxygens_on_Si": 0.12, "share_of_its_oxygens_on_Hf": 0.88}}, "Si_O_Si_bridges": 47, "oxygens_on_one_Si": 2, "O_O_bonds": 0}, "structure_from_the_learned_potentials": {"cell_angstrom": [10.5, 10.5, 30.0], "elements": "O O Si O Si O Si O O O O Si O Si O O Si O O O O O O Si O O O O Si O O O Si Si Si O O Si O O Si O Si O O Si Si O O Si O Si Si O Si Si O O O O O O O O O O O Si O O Si Si Hf O O Hf O Hf Hf O O O O O O Hf O Hf O O O O O Hf Hf O Hf Hf O O Hf Hf O O Hf Hf Hf O O Hf O Hf O O O O O O Hf Hf O O O Hf O Hf O O O O O O O O O O O O Hf O O O Hf Hf O Cs O Pb O Pb Pb O O Cs O Pb O Pb Pb", "tags": "111000110001001010101111110011110111101001001100010100001011100110110101222222112212222211212222122111211211212111222212121211211121111121121121111111111111111", "positions_angstrom": [[7.021, 2.734, 10.536], [3.229, 5.706, 9.982], [0.493, 6.168, 10.874], [10.055, 2.446, 9.073], [4.059, 4.326, 6.123], [10.076, 6.903, 7.914], [3.265, 6.195, 11.52], [8.188, 1.734, 12.597], [9.13, 8.247, 6.036], [6.52, 6.773, 7.878], [8.006, 0.011, 5.968], [4.374, 8.829, 10.721], [5.602, 4.932, 6.057], [1.937, 6.441, 5.815], [1.033, 7.368, 9.9], [5.473, 0.71, 6.705], [5.982, 5.504, 13.082], [7.048, 4.171, 8.11], [7.029, 6.656, 12.426], [9.766, 10.467, 7.821], [8.971, 0.475, 10.335], [5.564, 8.038, 10.004], [3.57, 9.56, 9.514], [3.092, 0.61, 9.447], [4.972, 3.942, 9.695], [9.552, 6.439, 11.617], [3.003, 5.303, 5.277], [2.064, 6.485, 7.44], [9.009, 0.404, 11.961], [6.771, 4.054, 12.838], [2.22, 3.34, 9.429], [4.477, 5.474, 12.343], [3.913, 1.186, 6.549], [7.992, 6.545, 11.094], [6.587, 4.019, 9.645], [4.778, 9.932, 11.861], [1.692, 5.935, 11.999], [9.46, 9.825, 6.331], [7.334, 5.261, 10.371], [7.665, 1.368, 8.162], [1.809, 9.397, 6.072], [8.029, 7.707, 9.954], [6.841, 5.403, 7.054], [6.835, 9.361, 8.081], [8.367, 9.58, 12.531], [0.665, 3.298, 9.927], [6.793, 7.977, 8.936], [0.389, 10.054, 5.547], [3.007, 0.001, 5.84], [4.305, 0.987, 11.912], [3.948, 2.685, 5.831], [3.492, 4.332, 9.174], [1.074, 7.456, 8.275], [0.328, 6.162, 5.51], [9.141, 1.09, 8.837], [9.542, 6.713, 6.388], [2.783, 1.178, 12.56], [3.537, 4.511, 7.604], [4.143, 1.445, 10.372], [5.475, 1.842, 12.618], [0.187, 4.836, 10.004], [3.166, 1.264, 7.995], [1.465, 8.93, 7.635], [0.791, 2.747, 11.467], [3.484, 7.785, 11.564], [2.218, 7.992, 5.31], [0.108, 0.493, 12.436], [6.873, 2.585, 12.148], [8.254, 5.712, 6.275], [1.652, 0.647, 10.219], [6.946, 0.243, 7.211], [1.35, 1.235, 11.722], [9.785, 8.762, 24.286], [2.782, 2.265, 22.717], [8.031, 4.669, 24.712], [8.034, 0.854, 23.197], [9.78, 2.267, 22.714], [4.533, 0.854, 23.2], [4.382, 5.238, 19.227], [7.985, 3.561, 20.494], [2.782, 7.512, 22.701], [1.034, 9.906, 24.718], [9.591, 9.026, 18.884], [8.037, 9.911, 24.718], [9.784, 4.985, 22.898], [6.284, 8.763, 24.29], [6.282, 10.239, 22.908], [1.035, 6.1, 23.18], [4.741, 3.648, 20.446], [0.957, 7.034, 16.468], [4.53, 9.91, 24.723], [1.041, 1.147, 21.036], [9.789, 7.513, 22.698], [2.784, 3.518, 24.299], [6.283, 3.521, 24.294], [8.031, 2.225, 24.67], [2.802, 2.515, 20.551], [9.782, 3.519, 24.296], [9.785, 10.239, 22.902], [2.726, 6.451, 19.026], [8.021, 10.365, 19.316], [9.875, 7.947, 17.092], [4.535, 2.223, 24.674], [10.11, 3.818, 18.889], [6.286, 7.821, 20.603], [1.034, 0.854, 23.196], [9.833, 2.542, 20.517], [1.018, 6.362, 21.066], [1.033, 7.464, 24.656], [9.706, 7.705, 20.577], [1.034, 4.663, 24.714], [1.069, 5.087, 19.456], [5.823, 5.754, 14.616], [4.612, 10.481, 17.225], [6.284, 4.986, 22.892], [8.036, 7.47, 24.652], [6.279, 2.265, 22.714], [2.785, 4.983, 22.9], [2.79, 7.772, 20.587], [8.034, 6.103, 23.178], [2.82, 9.101, 18.907], [4.535, 4.667, 24.714], [8.081, 6.401, 20.972], [2.783, 8.761, 24.288], [9.844, 1.087, 19.077], [1.056, 10.37, 19.319], [1.029, 2.22, 24.671], [2.715, 1.133, 19.107], [0.994, 8.89, 20.699], [8.062, 8.926, 20.843], [6.285, 7.516, 22.7], [7.958, 0.153, 17.19], [4.437, 6.367, 21.072], [6.296, 9.286, 19.108], [2.692, 3.921, 18.979], [1.07, 3.666, 20.937], [4.537, 7.47, 24.652], [8.256, 6.931, 16.54], [6.344, 2.455, 20.683], [2.783, 10.238, 22.905], [0.866, 9.901, 17.252], [4.534, 1.141, 21.025], [4.534, 6.102, 23.179], [4.499, 10.366, 19.25], [8.029, 1.086, 21.031], [3.263, 3.923, 15.627], [9.551, 9.166, 15.402], [9.891, 0.744, 16.218], [5.069, 4.903, 17.411], [5.918, 6.892, 16.686], [2.63, 8.595, 16.654], [6.286, 1.386, 18.991], [6.04, 6.56, 19.089], [9.443, 5.053, 14.572], [4.485, 8.901, 20.787], [8.125, 5.101, 18.772], [10.056, 6.533, 18.885], [7.633, 8.887, 14.47], [6.145, 1.38, 16.726]]}, "structure_after_r2SCAN": {"cell_angstrom": [10.5, 10.5, 30.0], "elements": "O O Si O Si O Si O O O O Si O Si O O Si O O O O O O Si O O O O Si O O O Si Si Si O O Si O O Si O Si O O Si Si O O Si O Si Si O Si Si O O O O O O O O O O O Si O O Si Si Hf O O Hf O Hf Hf O O O O O O Hf O Hf O O O O O Hf Hf O Hf Hf O O Hf Hf O O Hf Hf Hf O O Hf O Hf O O O O O O Hf Hf O O O Hf O Hf O O O O O O O O O O O O Hf O O O Hf Hf O Cs O Pb O Pb Pb O O Cs O Pb O Pb Pb", "tags": "111000110001001010101111110011110111101001001100010100001011100110110101222222112212222211212222122111211211212111222212121211211121111121121121111111111111111", "positions_angstrom": [[7.008, 2.714, 10.518], [3.228, 5.722, 9.949], [0.487, 6.167, 10.872], [10.055, 2.446, 9.073], [4.059, 4.326, 6.123], [10.076, 6.903, 7.914], [3.259, 6.189, 11.497], [8.174, 1.702, 12.575], [9.13, 8.247, 6.036], [6.52, 6.773, 7.878], [8.006, 0.011, 5.968], [4.369, 8.822, 10.711], [5.602, 4.932, 6.057], [1.937, 6.441, 5.815], [1.027, 7.369, 9.894], [5.473, 0.71, 6.705], [5.971, 5.487, 13.041], [7.048, 4.171, 8.11], [6.996, 6.64, 12.382], [9.766, 10.467, 7.821], [8.967, 0.464, 10.317], [5.556, 8.028, 9.99], [3.575, 9.558, 9.496], [3.088, 0.605, 9.447], [4.977, 3.956, 9.693], [9.549, 6.436, 11.605], [3.003, 5.303, 5.277], [2.064, 6.485, 7.44], [8.978, 0.347, 11.952], [6.762, 4.042, 12.792], [2.221, 3.344, 9.423], [4.466, 5.452, 12.298], [3.913, 1.186, 6.549], [7.991, 6.548, 11.087], [6.595, 4.017, 9.65], [4.76, 9.929, 11.844], [1.693, 5.92, 11.978], [9.46, 9.825, 6.331], [7.378, 5.248, 10.343], [7.665, 1.368, 8.162], [1.809, 9.397, 6.072], [8.035, 7.703, 9.935], [6.841, 5.403, 7.054], [6.835, 9.361, 8.081], [8.312, 9.537, 12.493], [0.666, 3.296, 9.931], [6.793, 7.977, 8.936], [0.389, 10.054, 5.547], [3.007, 0.001, 5.84], [4.291, 0.982, 11.908], [3.948, 2.685, 5.831], [3.493, 4.334, 9.178], [1.074, 7.456, 8.275], [0.328, 6.162, 5.51], [9.141, 1.09, 8.837], [9.542, 6.713, 6.388], [2.763, 1.153, 12.544], [3.537, 4.511, 7.604], [4.134, 1.445, 10.366], [5.462, 1.836, 12.604], [0.19, 4.835, 9.997], [3.166, 1.264, 7.995], [1.465, 8.93, 7.635], [0.801, 2.736, 11.462], [3.476, 7.778, 11.546], [2.218, 7.992, 5.31], [0.086, 0.464, 12.406], [6.87, 2.561, 12.134], [8.254, 5.712, 6.275], [1.642, 0.643, 10.197], [6.946, 0.243, 7.211], [1.327, 1.208, 11.71], [9.662, 8.816, 24.06], [2.659, 2.319, 22.491], [7.908, 4.723, 24.486], [7.911, 0.909, 22.971], [9.657, 2.321, 22.488], [4.41, 0.909, 22.974], [4.242, 5.284, 19.025], [7.852, 3.624, 20.265], [2.659, 7.567, 22.474], [0.91, 9.961, 24.492], [9.503, 9.118, 18.678], [7.914, 9.965, 24.492], [9.661, 5.04, 22.672], [6.161, 8.818, 24.064], [6.159, 10.294, 22.682], [0.912, 6.154, 22.954], [4.616, 3.693, 20.225], [0.892, 7.134, 16.232], [4.407, 9.964, 24.497], [0.902, 1.213, 20.803], [9.666, 7.567, 22.472], [2.661, 3.572, 24.072], [6.16, 3.576, 24.068], [7.908, 2.279, 24.444], [2.68, 2.579, 20.336], [9.659, 3.573, 24.07], [9.662, 10.294, 22.676], [2.604, 6.506, 18.804], [7.89, 10.422, 19.089], [9.841, 8.077, 16.883], [4.412, 2.277, 24.448], [9.989, 3.886, 18.666], [6.165, 7.887, 20.385], [0.91, 0.908, 22.97], [9.712, 2.605, 20.288], [0.892, 6.425, 20.841], [0.91, 7.518, 24.43], [9.603, 7.775, 20.356], [0.911, 4.717, 24.488], [0.944, 5.145, 19.242], [5.796, 5.731, 14.567], [4.471, 10.563, 17.005], [6.16, 5.04, 22.666], [7.913, 7.525, 24.426], [6.156, 2.32, 22.487], [2.662, 5.037, 22.674], [2.673, 7.824, 20.367], [7.911, 6.158, 22.952], [2.711, 9.156, 18.683], [4.412, 4.721, 24.488], [7.977, 6.452, 20.718], [2.66, 8.816, 24.062], [9.72, 1.161, 18.824], [0.949, 10.43, 19.129], [0.906, 2.274, 24.445], [2.606, 1.188, 18.909], [0.889, 8.951, 20.493], [7.942, 8.985, 20.606], [6.162, 7.57, 22.474], [7.818, 0.214, 16.941], [4.318, 6.422, 20.84], [6.171, 9.33, 18.868], [2.562, 3.971, 18.76], [0.944, 3.729, 20.724], [4.414, 7.524, 24.426], [8.146, 7.201, 16.25], [6.222, 2.504, 20.468], [2.66, 10.292, 22.678], [0.79, 10.016, 17.061], [4.423, 1.192, 20.8], [4.411, 6.156, 22.953], [4.383, 10.422, 19.056], [7.903, 1.143, 20.794], [2.989, 4.239, 15.454], [9.534, 9.362, 15.257], [9.802, 0.906, 16.119], [4.934, 4.965, 17.211], [5.76, 6.979, 16.54], [2.561, 8.782, 16.386], [6.163, 1.432, 18.766], [5.92, 6.611, 18.878], [9.361, 5.096, 14.632], [4.369, 8.962, 20.572], [7.991, 5.195, 18.613], [9.958, 6.622, 18.642], [7.527, 9.052, 14.586], [5.984, 1.478, 16.506]]}, "run_times": ["melt and quench of 2 cells with the learned potential PET-MAD, 64 runs (159 atoms): 3,173 to 6,071 s each on 4 vCPUs (AMD EPYC).", "r²SCAN relaxation, 127 runs (159 atoms): 117 to 1,198 s each on 16 vCPUs (AMD EPYC, Intel Xeon).", "HSE06 single point, 4 runs (159 atoms): 474 to 796 s each on 16 vCPUs (AMD EPYC, Intel Xeon)."]}